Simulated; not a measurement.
{"formula": "TaS4At", "space_group": "P-1", "property": "electric field gradients and quadrupole couplings", "method": {"name": "r²SCAN+rVV10", "program": "dft", "known_error": "These runs use's own PAW data, which differ from the ground state's."}, "notes": ["The gradients are for atoms at rest. Vzz is the tensor's principal value of largest size. A coupling is the size of eQVzz/h, for the isotope's tabulated quadrupole moment Q (Stone, IAEA, INDC(NDS)-0833, 2021). A site's number counts its element's sites in the structure's order.", "Spin–orbit coupling is left out, which can move the gradients at and beside Ta and At. In our tests it moved some heavy elements' by next to nothing, and Bi's in Bi₂Se₃ by over half.", "We haven't compared a gradient at At with measurement, so the known error doesn't cover it.", "The remaining notes are on the crystal's structure and ground state.", "Nearly all the compounds of At from which the hull is built are copies of like elements' compounds, so a missing competing phase is likelier than usual.", "Spin–orbit coupling, left out unless a result names it, is strong in At. In our r²SCAN tests it raised four astatides' formation energies by 0.2 eV per At atom, lowered KAtF₄'s by as much, and narrowed the astatides' gaps by up to 0.9 eV."], "caution": "Some of these results are doubtful; see the notes after them.", "structure": {"cell": {"a": 6.276, "b": 6.945, "c": 7.72, "alpha": 99.49, "beta": 103.21, "gamma": 100.92}, "sites": [["Ta", "2i", 0.25, 0.0006, 0.4996], ["S", "2i", 0.0232, 0.848, 0.6917], ["S", "2i", 0.0863, 0.296, 0.5872], ["S", "2i", 0.4126, 0.9484, 0.229], ["S", "2i", 0.4778, 0.7609, 0.6025], ["At", "2i", 0.2504, 0.474, 0.021]], "relaxed_in": "r²SCAN+rVV10", "starting_structure": "a guess, made by putting other elements into another crystal's structure, with its cell estimated from like compounds, by learned potentials and a fit to DFT's volumes"}, "values": {"sites": {"Ta": {"Vzz_1e21_V_per_m2": 9.19, "asymmetry": 0.12, "isotope": "181Ta", "quadrupole_coupling_size_MHz": 704, "highest_NQR_line_MHz": 151}, "S1": {"Vzz_1e21_V_per_m2": 19.3, "asymmetry": 0.04, "Vzz_axis": "towards a neighbouring S", "isotope": "33S", "quadrupole_coupling_size_MHz": 32.4, "highest_NQR_line_MHz": 16.2}, "S2": {"Vzz_1e21_V_per_m2": 22.2, "asymmetry": 0.14, "Vzz_axis": "towards a neighbouring S", "isotope": "33S", "quadrupole_coupling_size_MHz": 37.3, "highest_NQR_line_MHz": 18.7}, "S3": {"Vzz_1e21_V_per_m2": 22.0, "asymmetry": 0.13, "Vzz_axis": "towards a neighbouring S", "isotope": "33S", "quadrupole_coupling_size_MHz": 37.0, "highest_NQR_line_MHz": 18.5}, "S4": {"Vzz_1e21_V_per_m2": 19.6, "asymmetry": 0.05, "Vzz_axis": "towards a neighbouring S", "isotope": "33S", "quadrupole_coupling_size_MHz": 33.0, "highest_NQR_line_MHz": 16.5}, "At": {"Vzz_1e21_V_per_m2": 167, "asymmetry": 0.23}}}, "ground_state": {"method": "r²SCAN+rVV10", "program": "dft", "energy_above_hull_meV_per_atom": 46, "magnetic_order": "none"}, "notes_on_the_results": {"notes": ["By Löwdin's projections in the DFT code, S2's p orbital along the axis of Vzz holds 1.06 electrons, and the two across it 1.58 each on average; S3's p orbital along the axis of Vzz holds 1.06 electrons, and the two across it 1.59 each on average; S4's p orbital along the axis of Vzz holds 1.11 electrons, and the two across it 1.57 each on average. These counts move charge from anions to cations, so they compare only between sites with like neighbours, and to about 0.03 electron. In our tests such counts followed large changes of a gradient, but not always those of about 10%.", "At Ta and At, a coarser mesh of k-points may change the gradient by up to a quarter, or by 0.04 × 10²¹ V/m² where it is small.", "The remaining notes are on the crystal's structure and ground state.", "The ground state's bands, in r²SCAN+rVV10, touch or overlap only slightly, and that functional can close a real gap."]}, "run_times": {"this_property": ["r²SCAN+rVV10 single point with electric field gradients (12 atoms, 630 k-points): 23 s on 16 vCPUs (Intel Xeon).", "r²SCAN+rVV10 single point with electric field gradients on a coarser k-mesh as a check (12 atoms, 336 k-points): 2.8 min on 4 vCPUs (Intel Xeon).", "r²SCAN+rVV10 single point (12 atoms, 336 k-points): 63 s on 16 vCPUs (Intel Xeon).", "Together these used 34 vCPU-minutes."]}}